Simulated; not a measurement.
{"formula": "Rb2CoPt2S4", "space_group": "C2/m", "property": "magnetic ground state among collinear orders", "method": {"name": "r²SCAN+rVV10", "program": "dft", "known_error": "On insulators without a U in our tests, it told rightly whether a magnet has a net moment or is an antiferromagnet in 124 of 135, missed measured ordered moments by 0.4 μB on average, and gave an order to 9 of 22 that really have none. Its competing phases and elements may have used any of our builds. Put on one zero, their energies agreed within 0.13 meV per atom in nine of ten, but about one magnetic run in fifty ended in another state."}, "notes": ["The moments are spins alone, and a site's is that within a sphere whose radius is about 0.4 of its atom's shortest bond.", "A label such as Pt1 counts that element's sites, in the structure's order.", "The values with spin–orbit coupling rest on a further run, with no atom moved and the spins started along c. All the others leave it out.", "r²SCAN's large moments can open a gap in a chalcogenide or pnictide of Fe, Co or Ni that is really a metal, as FeSe is, though a real gap may also be over twice as wide."], "caution": "Some of these results are doubtful; see the notes after them.", "structure": {"cell": {"a": 6.449, "b": 13.319, "c": 5.778, "beta": 120.4}, "sites": [["Rb", "4g", 0, 0.3414, 0], ["Co", "2a", 0, 0, 0], ["Pt", "2c", 0, 0, 0.5], ["Pt", "2d", 0, 0.5, 0.5], ["S", "8j", 0.1742, 0.112, 0.332]], "relaxed_in": "r²SCAN+rVV10", "starting_structure": "a calculated one, made by putting other elements into a structure from the Materials Project or the Crystallography Open Database and relaxing it with the learned potential PET-OMat"}, "values": {"magnetic_order": "antiferromagnetic", "kind_of_order_is_decided_in_this_method": true, "net_moment_μB_per_formula_unit": 0.0, "site_moments_μB": {"Co": [1.03, -1.03], "Pt1": [0.04, -0.04]}, "with_spin_orbit": {"sizes_of_spin_moments_μB": {"Co": 1.03}}, "without_it_on_the_same_k_points": {"sizes_of_spin_moments_μB": {"Co": 1.03}}, "list_of_orders_from_another_structure_or_filling": [{"order": "the ground state's order (spins opposed in half of the Co–Co pairs at 5.92 Å and half at 7.41 Å)", "energy_meV_per_magnetic_atom": -2.8}, {"order": "spins opposed in none of the Co–Co pairs at 5.92 Å and all at 7.41 Å", "energy_meV_per_magnetic_atom": -0.1}, {"order": "parallel spins", "energy_meV_per_magnetic_atom": 0}, {"order": "spins opposed in all of the Co–Co pairs at 5.92 Å and none at 7.41 Å", "energy_meV_per_magnetic_atom": 3.6}]}, "ground_state": {"method": "r²SCAN+rVV10", "program": "dft", "energy_above_hull_meV_per_atom": 25}, "notes_on_the_results": {"notes": ["By their coarse meshes of k-points, the list's energies can be several meV off.", "The runs in the list of orders had another structure, spin state or filling of the orbitals than the ground state, so their energies don't measure the coupling of its spins.", "The crystal's relaxation began in space group Fmmm with 9 atoms in the primitive cell, and didn't keep that symmetry.", "Spins are parallel out to 5.78 Å, and opposed in all of the Co–Co pairs at 6.10 Å and in all at 6.45 Å. The spins form alternating (110) layers, 5.1 Å apart.", "This is the lowest state found from 11 collinear starts. The list's distances and energies, per Co, are from rougher runs with fewer k-points, on the structure to which parallel spins first relaxed. With the two compared states relaxed and with the full k-points, this state lies 1.1 meV per Co below parallel spins. The list leaves out further states, from +3.8 up.", "Parallel spins gain 26 meV per Co by a distortion that changes the crystal's symmetry, to which an opposed order led, and the comparison allows for that."]}}